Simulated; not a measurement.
{"formula": "Sc4TiIn5", "space_group": "P4/mmm", "property": "relaxed structure and formation energy", "method": {"name": "r²SCAN", "program": "dft", "known_error": "On alloys and other crystals with few anions or none in our tests, it missed measured formation enthalpies by 0.05 eV per atom and volumes by 1.5% on average. Its competing phases and elements may have used any of our builds. Put on one zero, their energies agreed within 0.13 meV per atom in nine of ten, but about one magnetic run in fifty ended in another state."}, "notes": ["A learned potential took the relaxation's first steps, and DFT finished it. No distortion of lower symmetry was looked for, except any that an order of spins or orbitals brings, so the crystal may be unstable against one.", "The hull is built from a list of measured and predicted phases of these elements, in the same method. Most of those were relaxed by a learned potential and then loosely by DFT, which in a few left the potential's cell as it was.", "In our tests the cohesive energies of 22 transition metals missed by 0.4 eV per atom on average, and a compound carries its elements' errors in proportion.", "The states at the Fermi level are averaged over about 0.1 eV.", "A label such as Sc1 counts that element's sites, in the structure's order.", "The formation energy is relative to hcp Sc (ferromagnetic in r²SCAN, unlike the real metal; the moments lower that metal by about 40 meV per Sc atom), ω-Ti (lower in r²SCAN than its usual form) and tetragonal In.", "Our list of phases has no other structure of this formula, so none was compared.", "r²SCAN can give a metal moments that are too large, or that the real one lacks, and can choose the wrong order."], "values": {"formation_energy_eV_per_atom": -0.488, "energy_above_hull_meV_per_atom": 10, "cohesive_energy_eV_per_atom": 3.77, "band_gap_eV": 0.0, "states_at_fermi_level_per_eV_per_atom": 0.49, "unenhanced_sommerfeld_coefficient_mJ_per_K2_per_mol_of_atoms": 1.15, "density_g_per_cm3": 6.16, "volume_Å3_per_atom": 21.63, "magnetic_order": "antiferromagnetic", "kind_of_order_is_decided_in_this_method": true, "net_moment_μB_per_formula_unit": 0.0, "dimensions_of_bonding": 3, "is_polar": false, "nearest_neighbours_Å": {"Ti–In": 3.03, "Sc–In": 3.14}, "neighbours": {"Sc1": "8 In at 3.14 Å and 4 Sc at 3.15 Å [cuboctahedron]", "Sc2": "8 In at 3.14 Å and 4 Sc at 3.15 Å [cuboctahedron]", "Ti": "8 In at 3.03 Å and 4 Ti at 3.15 Å [cuboctahedron]", "In1": "8 Sc at 3.14 Å and 4 In at 3.15 Å [cuboctahedron]", "In2": "4 Ti at 3.03 Å, 4 Sc at 3.14 Å and 4 In at 3.15 Å [cuboctahedron]", "In3": "8 Sc at 3.14 Å and 4 In at 3.15 Å [cuboctahedron]"}, "lowest_mixture_of_other_formulas": [{"formula": "ScIn", "space_group": "P4/mmm", "share_of_atoms": 0.8, "formation_energy_eV_per_atom": -0.556, "structure_is_from": "the Materials Project"}, {"formula": "TiIn", "space_group": "P4/mmm", "share_of_atoms": 0.2, "formation_energy_eV_per_atom": -0.263, "structure_is_from": "the Materials Project"}], "energy_above_that_mixture_meV_per_atom": 10}, "structure": {"cell": {"a": 3.147, "c": 21.839}, "sites": [["Sc", "2g", 0, 0, 0.1959], ["Sc", "2g", 0, 0, 0.3988], ["Ti", "1a", 0, 0, 0], ["In", "1d", 0.5, 0.5, 0.5], ["In", "2h", 0.5, 0.5, 0.0944], ["In", "2h", 0.5, 0.5, 0.2976]], "relaxed_in": "r²SCAN", "before_relaxation": {"source": "a calculated one from the Alexandria database", "space_group": "P4/mmm", "cell": {"a": 3.154, "c": 21.844}, "sites": [["Sc", "2g", 0, 0, 0.1932], ["Sc", "2g", 0, 0, 0.3978], ["Ti", "1a", 0, 0, 0], ["In", "1d", 0.5, 0.5, 0.5], ["In", "2h", 0.5, 0.5, 0.0922], ["In", "2h", 0.5, 0.5, 0.2959]]}}, "run_times": {"relaxation_and_ground_state": ["The learned potential PET-MAD, first guess at the structure, which DFT may not use (10 atoms): 11 s on 4 vCPUs (AMD EPYC).", "r²SCAN single point, 18 runs: from 11 s (10 atoms, 144 k-points, light settings) to 69 s (10 atoms, 144 k-points, spin-polarised, light settings) on 4 vCPUs, summing to 9.4 min.", "r²SCAN single point, 22 runs (spin-polarised): from 8 s (20 atoms, 72 k-points, light settings) to 31 s (10 atoms, 484 k-points) on 16 vCPUs, summing to 4.9 min.", "r²SCAN relaxation, 6 runs (spin-polarised): from 11 s (10 atoms, 196 k-points, 5 steps) to 33 s (20 atoms, 84 k-points, 5 steps) on 16 vCPUs, summing to 2.0 min.", "r²SCAN single point with band energies (20 atoms, 242 k-points, bands at 86 k-points, spin-polarised): 60 s on 16 vCPUs (Intel Xeon).", "Together these used 2.8 vCPU-hours."]}}